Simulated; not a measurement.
{"material": "BaPtAs2", "space_group": "Cmcm (63)", "method": "Plane-wave PAW DFT in our DFT code, on a perfect, fully ordered crystal, which may really be disordered, or stable only at another pressure or temperature. The main method, r²SCAN, relaxed it at 0 K within its space group, and searched its primitive cell for a lower electronic or magnetic state. Its Fermi surface is in r²SCAN, PBEsol, LAK (the meta-GGA of Lebeda, Aschebrock and Kümmel), HSE06 and r²SCAN with spin–orbit coupling, all from that structure and any moments, with no further search. Spin–orbit coupling is left out unless it's named. The interpolated bands were cut into sheets at a row of energies, for a thermal mean at 295 K, and Chambers's formula was summed over the electrons' semiclassical orbits on them, without magnetic breakdown. Except in any section on phonons, the scattering isn't calculated. Every state is assumed to have either the same mean free path λ or the same relaxation time, whose size then cancels from the weak-field Hall coefficient.", "definitions": "The Hall tensor R is that of E = (R B) × J, and is negative for electrons. Its mean is a third of its trace. The Hall density is 1/|eR|, from that mean, and counts the carriers only for a single round pocket. ρλ is the resistivity times an equal path, and its mean is that of the mean conductivity. The Hall mobility is the size of the mean R over the mean resistivity, so in an anisotropic metal it mixes directions. It's left out where the anisotropy is extreme, or puts it above the mobility for every choice of axes. The ballistic conductance is per area of the named plane. x lies along a, y in the plane of a and b, and z at right angles to both.", "tests": "Our tests, as shares of a Hall tensor's largest component (or of 0.5e-10 m³/C, if that is more), for assumed scattering: in the main method, finer meshes and sheets moved about 4,000 metals' tensors at 0 K by a median 0.3%, about one in 100 by over 10%, and the worst by 56%. Our own sum over the triangles stands in for the orbits where the usual sheets failed, where ρλ differs over tenfold between directions, or where the tensors at 0 and 295 K lie very far apart. In PBEsol, VASP with BoltzTraP2 repeated 131 cells of up to 8 atoms within a median 2.5% for equal paths and 5% for equal times, though a tenth were over about 20% off, and the worst 73%. The finer settings moved the mean transverse magnetoresistance at 100 T nm by a median 0.3% of itself and up to 20%, where it's over 0.001%. HSE06's k-mesh is twice as coarse as the others', and neither it nor the phonons' meshes were tested.", "lab_check": "Our Hall coefficients missed their lab check, which was fixed beforehand for equal paths. In 15 nonmagnetic compounds at room temperature, two of them silicides and none an aluminide, the main method's differed from the measured ones by a median 59%, with one sign wrong, and 5 of 14 elements' signs were wrong too. For equal times the compounds' differed by 57%, with no sign wrong. With the phonons' own scattering they differed by 39%, with no sign wrong, in the 14 that gave a value. Most of the measurements are of films or were read off figures, and three doubtful ones were left out. Other studies of three of our worst misses, which we looked for only afterwards, differ from those used by up to tenfold and lie nearer to ours, so these figures may overstate our errors up to twofold.", "doubts": ["Some of these results are doubtful; see the notes after them."], "with_the_phonons'_scattering": "Its phonons weren't calculated, so its stability is unchecked too.", "Hall_coefficient_at_295_K_for_assumed_scattering_1e-10_m3_C": {"r²SCAN": {"equal_mean_free_paths": {"field along a": -6.3, "field along b": 1.7, "field along c": 11.5, "mean": 2.29}, "equal_relaxation_times": {"field along a": -3.34, "field along b": 0.983, "field along c": 7.69, "mean": 1.78}}, "PBEsol": {"equal_mean_free_paths": {"field along a": -6.69, "field along b": 1.52, "field along c": 9.02, "mean": 1.28}, "equal_relaxation_times": {"field along a": -4.4, "field along b": 0.477, "field along c": 6.17, "mean": 0.749}}, "LAK": {"equal_mean_free_paths": {"field along a": -6.97, "field along b": 2.08, "field along c": 13.3, "mean": 2.81}, "equal_relaxation_times": {"field along a": -3.06, "field along b": 1.4, "field along c": 8.44, "mean": 2.26}}, "HSE06": {"equal_mean_free_paths": {"field along a": -5.89, "field along b": 1.97, "field along c": 12.4, "mean": 2.83}, "equal_relaxation_times": {"field along a": -3.28, "field along b": 1.3, "field along c": 7.78, "mean": 1.93}}, "r²SCAN with spin–orbit coupling": {"equal_mean_free_paths": {"field along a": -8.05, "field along b": 1.78, "field along c": 11.2, "mean": 1.66}, "equal_relaxation_times": {"field along a": -3.53, "field along b": 0.968, "field along c": 7.43, "mean": 1.62}}}, "its_mean_for_equal_paths": {"sign": "All 5 methods with a value have it positive, though they share that assumption.", "range_across_methods_1e-10_m3_C": 1.55, "as_percent_of_their_mean_size": 71.0}, "from_that_mean": {"r²SCAN": {"sign": "as of holes", "Hall_density_1e22_per_cm3": 2.72, "Hall_density_per_atom": 0.64, "Hall_mobility_for_each_nm_of_path_cm2_V_s": 1.03}, "PBEsol": {"sign": "as of holes", "Hall_density_1e22_per_cm3": 4.86, "Hall_density_per_atom": 1.14, "Hall_mobility_for_each_nm_of_path_cm2_V_s": 0.595}, "LAK": {"sign": "as of holes", "Hall_density_1e22_per_cm3": 2.22, "Hall_density_per_atom": 0.521, "Hall_mobility_for_each_nm_of_path_cm2_V_s": 1.23}, "HSE06": {"sign": "as of holes", "Hall_density_1e22_per_cm3": 2.21, "Hall_density_per_atom": 0.519, "Hall_mobility_for_each_nm_of_path_cm2_V_s": 1.25}, "r²SCAN with spin–orbit coupling": {"sign": "as of holes", "Hall_density_1e22_per_cm3": 3.76, "Hall_density_per_atom": 0.884, "Hall_mobility_for_each_nm_of_path_cm2_V_s": 0.687}}, "by_band_in_r²SCAN_for_equal_paths": {"about": "The bands near the Fermi level, upwards in energy, but for those with next to no part. Two that a screw axis sticks together on a face of the zone count as one.", "bands": [{"percent_of_the_conductivity": 58.4, "part_of_the_mean_Hall_coefficient_1e-10_m3_C": 5.64}, {"percent_of_the_conductivity": 41.6, "part_of_the_mean_Hall_coefficient_1e-10_m3_C": -3.35}]}, "magnetoresistance": {"about": "The rise of the resistivity in a field, in % and to no finer than 0.001, for equal paths. It depends only on the field times the path. A mean is over fields and currents along x, y and z. These values have no lab check.", "transverse_mean": {"r²SCAN": {"100 T nm": 2.4, "1000 T nm": 61.0}, "PBEsol": {"100 T nm": 2.3, "1000 T nm": 58.0}, "LAK": {"100 T nm": 2.5, "1000 T nm": 63.0}, "HSE06": {"100 T nm": 2.5, "1000 T nm": 62.0}, "r²SCAN with spin–orbit coupling": {"100 T nm": 2.1, "1000 T nm": 59.0}}, "longitudinal_mean": {"r²SCAN": {"100 T nm": 1.4, "1000 T nm": 26.0}, "PBEsol": {"100 T nm": 1.3, "1000 T nm": 27.0}, "LAK": {"100 T nm": 1.4, "1000 T nm": 26.0}, "HSE06": {"100 T nm": 1.4, "1000 T nm": 26.0}, "r²SCAN with spin–orbit coupling": {"100 T nm": 1.0, "1000 T nm": 23.0}}, "in_r²SCAN_at_100_T_nm": {"field along x": {"current along x": 0.79, "current along y": 4.4, "current along z": 2.1}, "field along y": {"current along x": 1.9, "current along y": 2.6, "current along z": 2.3}, "field along z": {"current along x": 0.92, "current along y": 3.0, "current along z": 0.74}}}, "Fermi_surface": {"r²SCAN": {"rho_lambda_1e-16_ohm_m2": {"along a": 18.7, "along b": 53.1, "along c": 16.1, "mean": 22.3}, "mean_speed_1e5_m_s": 6.99, "ballistic_conductance_1e15_S_m2": {"(001)": 0.397, "(100)": 0.356, "(010)": 0.183, "(110)": 0.349, "(101)": 0.405, "(011)": 0.389, "(111)": 0.399}}, "PBEsol": {"rho_lambda_1e-16_ohm_m2": {"along a": 18.1, "along b": 50.2, "along c": 15.7, "mean": 21.6}, "mean_speed_1e5_m_s": 6.66, "ballistic_conductance_1e15_S_m2": {"(001)": 0.408, "(100)": 0.367, "(010)": 0.193, "(110)": 0.36, "(101)": 0.417, "(011)": 0.401, "(111)": 0.411}}, "LAK": {"rho_lambda_1e-16_ohm_m2": {"along a": 19.3, "along b": 56.5, "along c": 16.3, "mean": 22.9}, "mean_speed_1e5_m_s": 7.09, "ballistic_conductance_1e15_S_m2": {"(001)": 0.389, "(100)": 0.346, "(010)": 0.173, "(110)": 0.339, "(101)": 0.396, "(011)": 0.382, "(111)": 0.39}}, "HSE06": {"rho_lambda_1e-16_ohm_m2": {"along a": 18.9, "along b": 57.2, "along c": 16.1, "mean": 22.6}, "mean_speed_1e5_m_s": 7.99, "ballistic_conductance_1e15_S_m2": {"(001)": 0.394, "(100)": 0.352, "(010)": 0.174, "(110)": 0.345, "(101)": 0.401, "(011)": 0.387, "(111)": 0.395}}, "r²SCAN with spin–orbit coupling": {"rho_lambda_1e-16_ohm_m2": {"along a": 19.8, "along b": 58.8, "along c": 17.6, "mean": 24.1}, "mean_speed_1e5_m_s": 6.24, "ballistic_conductance_1e15_S_m2": {"(001)": 0.363, "(100)": 0.336, "(010)": 0.165, "(110)": 0.328, "(101)": 0.373, "(011)": 0.355, "(111)": 0.368}}}, "at_0_K": {"Hall_coefficient_1e-10_m3_C": {"r²SCAN": {"equal_mean_free_paths": {"field along a": -6.87, "field along b": 1.4, "field along c": 12.0, "mean": 2.19}, "equal_relaxation_times": {"field along a": -3.96, "field along b": 0.915, "field along c": 7.78, "mean": 1.58}}}, "largest_change_of_a_component_with_finer_meshes_and_sheets_in_r²SCAN": {"equal_mean_free_paths": {"1e-10_m3_C": 0.031, "percent_of_the_largest_component": 0.3}, "equal_relaxation_times": {"1e-10_m3_C": 0.044, "percent_of_the_largest_component": 0.6}}}, "copper_calculated_likewise": {"Hall_coefficient_at_295_K_1e-10_m3_C": {"with_the_phonons'_scattering": {"r²SCAN": -0.399, "PBEsol": -0.389, "RPBE": -0.477}, "equal_mean_free_paths": {"r²SCAN": -0.357, "PBEsol": -0.358, "LAK": -0.35, "HSE06": -0.375}, "equal_relaxation_times": {"r²SCAN": -0.452, "PBEsol": -0.453, "LAK": -0.444, "HSE06": -0.472}}, "transverse_magnetoresistance_at_100_T_nm_percent": {"r²SCAN": 0.027, "PBEsol": 0.027, "LAK": 0.027, "HSE06": 0.028}}, "structure_in_r²SCAN": {"conventional_cell": {"lengths_A": [4.7052, 17.2013, 4.6463], "angles_deg": [90.0, 90.0, 90.0]}, "primitive_vectors_A": [[2.3526, -8.6007, 0.0], [2.3526, 8.6007, 0.0], [0.0, 0.0, 4.6463]], "fractional_sites": [["Ba", 0.8953, 0.1047, 0.25], ["Ba", 0.1047, 0.8953, 0.75], ["Pt", 0.6888, 0.3112, 0.25], ["Pt", 0.3112, 0.6888, 0.75], ["As", 0.5391, 0.4609, 0.25], ["As", 0.4609, 0.5391, 0.75], ["As", 0.2508, 0.7492, 0.25], ["As", 0.7492, 0.2508, 0.75]]}, "notes_on_the_results": {"doubts": ["In r²SCAN its ρλ differs 3.3-fold between directions, so a polycrystal's Hall coefficient can lie far from this mean."]}, "run_times": ["r²SCAN relaxation of the crystal, with a search for lower electronic states, in our DFT code (8 atoms): 268 s on 32 vCPUs (AMD EPYC).", "r²SCAN Fermi sheets at 295 K, with their orbits in a magnetic field, in our DFT code (8 atoms): 195 s on 16 vCPUs (AMD EPYC).", "r²SCAN Fermi sheets at 0 K, with their orbits in a magnetic field, in our DFT code, 2 runs (8 atoms): 65 to 258 s each on 16 vCPUs (Intel Xeon).", "PBEsol Fermi sheets at 295 K, with their orbits in a magnetic field, in our DFT code (8 atoms): 98 s on 16 vCPUs (AMD EPYC).", "LAK Fermi sheets at 295 K, with their orbits in a magnetic field, in our DFT code (8 atoms): 176 s on 16 vCPUs (AMD EPYC).", "HSE06 Fermi sheets at 295 K, with their orbits in a magnetic field, in our DFT code (8 atoms): 215 s on 16 vCPUs (AMD EPYC).", "r²SCAN with spin–orbit coupling Fermi sheets at 295 K, with their orbits in a magnetic field, in our DFT code (8 atoms): 240 s on 16 vCPUs (Intel Xeon)."]}